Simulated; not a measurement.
{"formula": "PbBi2Fe2TiO9", "space_group": "Cmm2", "property": "Bader charges", "method": {"name": "r²SCAN+U (U = 2.5 eV on Fe and 1.4 eV on Ti), with Bader's analysis of the density", "program": "our DFT code", "known_error": "In our tests on over 100 crystals, our DFT code's and VASP's mean charges of an element differed by 0.01 e in the median, and by about 0.3 e at most, in perchlorates, where our DFT code's match a calculation with all the electrons."}, "notes": ["Sites are numbered by element in the order of the structure's list, and are given only where an element's atoms differ by 0.05 e or more.", "A Bader charge is not an oxidation state: in a salt it's usually smaller, and in an alloy it also counts how the atoms share the space.", "Our own script averages the atoms' charges, and gives any maximum of the density on a bond between two like atoms of a non-metal or metalloid to those atoms.", "The values leave out spin–orbit coupling.", "The remaining notes are on the crystal's structure and ground state.", "In our tests on oxides, the gap in r²SCAN with a U missed measured ones by 0.5 eV on average, and was about as often too wide as too narrow.", "With spin–orbit coupling a gap in r²SCAN+U is usually too narrow, so it needn't be nearer the real one than the gap without.", "r²SCAN+U can choose the wrong magnetic order, or give one to a crystal that really has none."], "values": {"mean_charges_e": {"Pb": 1.41, "Bi": 1.96, "Fe": 1.86, "Ti": 2.31, "O": -1.26}, "charges_of_unlike_sites_e": {"O1": -1.19, "O2": -1.26, "O3": -1.26, "O4": -1.28}, "mean_basin_volumes_Å3": {"Pb": 20.9, "Bi": 18.5, "Fe": 8.5, "Ti": 7.4, "O": 13.2}}, "structure": {"cell": {"a": 5.34, "b": 15.962, "c": 4.717}, "sites": [["Pb", "2a", 0, 0, 0], ["Bi", "4e", 0, 0.3265, 0.0266], ["Fe", "4e", 0, 0.1648, 0.4568], ["Ti", "2b", 0, 0.5, 0.4454], ["O", "2b", 0, 0.5, 0.8147], ["O", "4c", 0.25, 0.25, 0.3117], ["O", "4e", 0, 0.1806, 0.8424], ["O", "8f", 0.2439, 0.4157, 0.3226]], "relaxed_in": "r²SCAN+U (U = 2.5 eV on Fe and 1.4 eV on Ti)", "starting_structure": "a calculated one from the Alexandria database"}, "ground_state": {"method": "r²SCAN+U", "program": "our DFT code", "energy_above_hull_meV_per_atom": 17, "magnetic_order": "antiferromagnetic"}, "run_times": {"this_property": ["Our DFT code, r²SCAN+U single point with Bader charges (15 atoms, 192 k-points, spin-polarised): 66 s on 16 vCPUs (Intel Xeon)."]}}